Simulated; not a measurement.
{"formula": "Ca2FeN2", "space_group": "C2/m", "property": "core-level binding energy in X-ray photoemission", "of": {"line": "N 1s"}, "method": {"name": "HSE06 without the valence electrons' spin–orbit coupling, with a core electron taken out of one atom in a supercell of 60 atoms, and the valence electrons relaxed (ΔSCF)", "program": "dft", "known_error": "In our tests without moments, this calculation in HSE06 missed 25 measured lines of B to Ti by 0.45 eV on average, mostly on the low side."}, "notes": ["The spins were started in the crystal's antiferromagnetic order.", "Counted from the valence band's top, an energy tells as much of that top as of the atom's charge, and a spectrum that is counted from the Fermi level would lie higher.", "The sites of N are numbered as the structure lists them, and a value without a site is the mean over its atoms.", "The energies are the calculation's own, with no measured line to set their scale. In the supercell, the DFT code's search for a lower state of the electrons was off. Satellites, vibrations and surfaces are left out.", "The remaining notes are on the crystal's structure and ground state.", "r²SCAN can choose the wrong magnetic order, or give one to a crystal that really has none."], "caution": "The crystal's structure or ground state is in some doubt; see the notes after the results.", "values": {"binding_energy_from_the_valence_band_top_eV": 394.53, "binding_energy_from_the_valence_band_top_by_site_eV": {"N1": 394.16, "N2": 394.9}, "counted_from": "the valence band's top"}, "structure": {"cell": {"a": 10.835, "b": 4.957, "c": 6.778, "beta": 121}, "sites": [["Ca", "4i", 0.0393, 0, 0.2653], ["Ca", "4i", 0.3222, 0, 0.907], ["Fe", "4i", 0.3706, 0, 0.376], ["N", "4i", 0.1876, 0, 0.1117], ["N", "4i", 0.4797, 0, 0.698]], "relaxed_in": "r²SCAN", "starting_structure": "a calculated one from the Materials Project"}, "ground_state": {"method": "r²SCAN", "program": "dft", "energy_above_hull_meV_per_atom": 0, "magnetic_order": "antiferromagnetic"}, "notes_on_the_results": {"notes": ["The same calculation in plain r²SCAN gives a mean of 395.82 eV. Part of that difference is the core's own, and alike in all of the element's crystals.", "The hole leaves the supercell charged. The DFT code adds 0.26 eV for its periodic images, with the electrons' permittivity of 6.6 to 9.7 that it gives in PBEsol+U.", "The remaining notes are on the crystal's structure and ground state.", "Without a U, the gap in r²SCAN of a compound with moments on an open d shell can be several times too narrow."]}, "run_times": {"this_property": ["HSE06 single point (20 atoms, 24 k-points, spin-polarised): 34 s on 16 vCPUs (AMD EPYC).", "PBEsol+U DFPT permittivity and Born charges with their ground state (20 atoms, 120 k-points, further k-points of its own for the field's response, spin-polarised): 3.0 min on 16 vCPUs (AMD EPYC).", "pydefect, image-charge correction: 2 s on 4 vCPUs (AMD EPYC).", "HSE06 ΔSCF core-level binding energy from a ground state and a core-hole run, 2 runs (60 atoms, 8 k-points, spin-polarised): 49 to 61 min each on 32 vCPUs (AMD EPYC).", "r²SCAN single point (20 atoms, 24 k-points, spin-polarised): 16 s on 4 vCPUs (AMD EPYC).", "r²SCAN ΔSCF core-level binding energy from a ground state and a core-hole run, 2 runs (60 atoms, 8 k-points, spin-polarised): 2.3 to 2.7 min each on 16 vCPUs (AMD EPYC).", "Together these used 61 vCPU-hours."]}}